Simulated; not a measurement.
{"formula": "In3AsSe3", "space_group": "Pmn2_1", "property": "dielectric response", "method": {"name": "r²SCAN perturbation theory for the field, and r²SCAN+rVV10 finite displacements for the vibrations, at 0 K", "program": "dft", "known_error": "In our tests against measurements, in r²SCAN, electronic permittivities of main-group and closed-shell compounds were typically 4% too high (65 crystals), and static ones under 20 were 4% off (85, mostly measured at room temperature)."}, "notes": ["In our tests on crystals that have gaps under 1.5 eV and no Pb or Bi, the electronic permittivity was up to 40% off.", "The indices and the reflectance, at normal incidence, hold well below the gap and above the vibrations, and the polarisability is by Clausius and Mossotti's relation. A single permittivity is a mean over directions, and the single index and the reflectance follow from the mean electronic permittivity. The principal indices are listed lowest first, and the birefringence is their spread.", "Tensors have x along a and y in the plane of a and b, and a Born tensor is that of the atom at its site's listed position, with a row for each direction of the field. An element's sites are numbered in the structure's order.", "The listed frequencies are harmonic, at Γ and transverse, with each degenerate set given once. Stability away from Γ wasn't calculated.", "The static permittivity is for a cell that keeps its shape, so it leaves out any part from a piezoelectric strain."], "caution": "Some of these results are doubtful; see the notes after them.", "values": {"static_permittivity": 12.4, "electronic_permittivity": 7.93, "ionic_permittivity": 4.43, "refractive_index": 2.82, "principal_refractive_indices": [2.789, 2.809, 2.851], "birefringence": 0.062, "reflectance_below_the_gap": 0.227, "electronic_polarisability_Å3_per_formula_unit": 34.0, "static_permittivity_tensor": [[15.8, 0, 0], [0, 10.7, 0], [0, 0, 10.6]], "electronic_permittivity_tensor": [[8.13, 0, 0], [0, 7.89, 0], [0, 0, 7.78]], "born_charges_e": [{"site": "In1", "mean": 2.96, "tensor": [[3.02, 0, 0], [0, 3.25, 0.82], [0, -0.73, 2.62]]}, {"site": "In2", "mean": 2.78, "tensor": [[2.89, 0, 0], [0, 3.0, -0.62], [0, 0.84, 2.45]]}, {"site": "In3", "mean": 2.4, "tensor": [[2.57, 0, 0], [0, 2.01, -0.18], [0, 0.04, 2.63]]}, {"site": "As", "mean": -2.08, "tensor": [[-2.23, 0, 0], [0, -1.84, 0.04], [0, -0.17, -2.16]]}, {"site": "Se1", "mean": -1.81, "tensor": [[-0.87, 0, 0], [0, -2.97, -0.09], [0, 0, -1.6]]}, {"site": "Se2", "mean": -2.18, "tensor": [[-2.82, 0, 0], [0, -1.61, -0.78], [0, -0.6, -2.12]]}, {"site": "Se3", "mean": -2.08, "tensor": [[-2.57, 0, 0], [0, -1.83, 0.94], [0, 0.67, -1.83]]}], "infrared_active_frequencies_cm-1": [16, 28, 32, 46, 52, 56, 58, 67, 79, 83, 88, 91, 130, 133, 165, 167, 170, 172, 176, 192, 198, 201, 205, 212, 217, 223, 228, 230, 234, 236, 244, 247], "permittivity_that_each_adds": [0.0, 0.0, 1.43, 0.03, 0.01, 0.0, 0.0, 0.03, 0.0, 0.11, 0.08, 0.09, 0.01, 0.0, 0.03, 0.47, 0.05, 0.48, 0.0, 0.11, 0.14, 0.22, 0.1, 0.36, 0.12, 0.18, 0.27, 0.01, 0.05, 0.04, 0.0, 0.0], "other_optical_frequencies_cm-1": [28, 36, 50, 54, 172, 174, 225], "highest_polar_longitudinal_frequency_cm-1": 251}, "structure": {"cell": {"a": 4.159, "b": 16.59, "c": 5.913}, "sites": [["In", "2a", 0, 0.0657, 0], ["In", "2a", 0, 0.3004, 0.0016], ["In", "2a", 0, 0.566, 0.0095], ["As", "2a", 0, 0.433, 0.2455], ["Se", "2a", 0, 0.1826, 0.2727], ["Se", "2a", 0, 0.7041, 0.2231], ["Se", "2a", 0, 0.9282, 0.2207]], "relaxed_in": "r²SCAN+rVV10", "starting_structure": "a calculated one from the Alexandria database"}, "ground_state": {"method": "r²SCAN+rVV10", "program": "dft", "energy_above_hull_meV_per_atom": 18, "magnetic_order": "none"}, "notes_on_the_results": {"notes": ["The least direct gap is only 0.52 eV in r²SCAN+rVV10, whose gaps are usually too narrow, so the electronic permittivity and the figures that grow with it may be too large. In our tests r²SCAN's ε∞ was 7% above measurement in GaAs, but 29% in Cu₂O, whose band edge has d states.", "Of the 4.43 that the ions add to the mean permittivity, 1.43 comes from the vibration at 32 cm⁻¹ (kinetic energy 89% Se and 10% In), 0.48 from that at 172 cm⁻¹ (67% Se and 33% In) and 0.47 from that at 167 cm⁻¹ (62% Se and 38% In). The polar vibrations' mean frequency, weighted by what each adds and taken over inverse squares, is 54 cm⁻¹.", "The lowest optical vibration's kinetic energy is 60% In and 31% Se, and the highest one's 60% Se and 40% In.", "The lowest frequency is too near zero to tell whether the crystal would distort, since for such a vibration a real one under 20 cm⁻¹ can't be told from an imaginary one.", "The remaining notes are on the crystal's structure and ground state.", "At its size, the gap in r²SCAN+rVV10 is typically 20 to 40% too narrow, by our tests, and can be under half the real one."]}, "run_times": {"this_property": ["r²SCAN+rVV10 finite-difference Γ-point phonons with their ground state (14 atoms, 100 k-points): 4.5 min on 16 vCPUs (AMD EPYC).", "r²SCAN DFPT permittivity and Born charges with their ground state (14 atoms, 100 k-points, further k-points of its own for the field's response): 3.4 min on 16 vCPUs (AMD EPYC).", "Together these used 2.1 vCPU-hours."]}}